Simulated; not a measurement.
{"formula": "CuS", "space_group": "P6_3/mmc", "property": "formation and cohesive energy", "units": {"formation energy": "eV per atom", "cohesive energy": "eV per atom"}, "notes": ["The measured volume is a single paper's, mostly at room temperature, and other papers' can differ from it by 1 or 2%.", "These energies are for 0 K, without zero-point motion, and without spin–orbit coupling unless their method names it.", "The starting structure is a measured one from the Crystallography Open Database, with 12 atoms in the primitive cell.", "A method without structure_from relaxed the crystal itself. Its time sums all of its runs on this crystal, with any search of magnetic orders. A method with structure_from starts from that ground state, whose runs its time leaves out, and so does one with relaxed_again_from, which then relaxes the crystal by its own method. Runs on elements and free atoms, which many crystals share, are mostly left out too. Machines differ, so like runs' times can differ severalfold. K-points are counted before symmetry."], "calculated": {"learned potentials": [{"method": "MACE-MPA-0 (a learned potential that was trained on PBE), at its own relaxed structure and not DFT's", "program": "UPET 0.3.1; MACE 0.3.16; ASE 3.30", "values": {"formation energy": -0.194}, "vCPU_hours": 0.57, "longest_run": "The learned potentials MACE-MPA-0, PET-MAD, PET-OMat and PET-OMATPES, relaxation in each (32 atoms): 1.9 min on 4 vCPUs (AMD EPYC)", "time_is_shared_with": ["PET-MAD", "PET-OMATPES", "PET-OMat"]}, {"method": "PET-MAD (a learned potential that was trained on r²SCAN), at its own relaxed structure and not DFT's", "program": "UPET 0.3.1; MACE 0.3.16; ASE 3.30", "values": {"formation energy": -0.27}, "vCPU_hours": 0.57, "longest_run": "The learned potentials MACE-MPA-0, PET-MAD, PET-OMat and PET-OMATPES, relaxation in each (32 atoms): 1.9 min on 4 vCPUs (AMD EPYC)", "time_is_shared_with": ["PET-OMATPES", "PET-OMat", "MACE-MPA-0"]}, {"method": "PET-OMat (a learned potential that was trained on PBE), at its own relaxed structure and not DFT's", "program": "UPET 0.3.1; MACE 0.3.16; ASE 3.30", "values": {"formation energy": -0.183}, "vCPU_hours": 0.57, "longest_run": "The learned potentials MACE-MPA-0, PET-MAD, PET-OMat and PET-OMATPES, relaxation in each (32 atoms): 1.9 min on 4 vCPUs (AMD EPYC)", "time_is_shared_with": ["PET-MAD", "PET-OMATPES", "MACE-MPA-0"]}, {"method": "PET-OMATPES (a learned potential that was trained on r²SCAN), at its own relaxed structure and not DFT's", "program": "UPET 0.3.1; MACE 0.3.16; ASE 3.30", "values": {"formation energy": -0.283}, "vCPU_hours": 0.57, "longest_run": "The learned potentials MACE-MPA-0, PET-MAD, PET-OMat and PET-OMATPES, relaxation in each (32 atoms): 1.9 min on 4 vCPUs (AMD EPYC)", "time_is_shared_with": ["PET-MAD", "PET-OMat", "MACE-MPA-0"]}], "the local density approximation": [{"method": "LDA", "program": "our DFT code", "notes": ["Its PAW files were made for PBE, and in tests two programs' LDA formation energies typically differed by 0.01 eV per atom, and by 0.02 in oxides."], "values": {"formation energy": -0.261}, "vCPU_hours": 0.11, "longest_run": "Our DFT code, LDA relaxation (12 atoms, 300 k-points, 7 steps): 26 s on 4 vCPUs (AMD EPYC)"}], "GGAs": [{"method": "BLYP", "program": "our DFT code", "values": {"formation energy": -0.238}, "vCPU_hours": 0.13, "longest_run": "Our DFT code, BLYP relaxation (12 atoms, 300 k-points, 6 steps): 47 s on 4 vCPUs (AMD EPYC)"}, {"method": "PBE", "program": "VASP 6.6.1", "values": {"formation energy": -0.201}}, {"method": "PBE", "program": "our DFT code", "values": {"formation energy": -0.202}, "vCPU_hours": 0.11, "longest_run": "Our DFT code, PBE relaxation (12 atoms, 300 k-points, 6 steps): 34 s on 4 vCPUs (AMD EPYC)"}, {"method": "PBEsol", "program": "our DFT code", "values": {"formation energy": -0.233}, "vCPU_hours": 0.12, "longest_run": "Our DFT code, PBEsol relaxation (12 atoms, 300 k-points, 5 steps): 41 s on 4 vCPUs (Intel Xeon)"}, {"method": "PBEsol", "program": "VASP 6.6.1", "values": {"formation energy": -0.231}}, {"method": "revPBE", "program": "our DFT code", "values": {"formation energy": -0.149}, "vCPU_hours": 0.12, "longest_run": "Our DFT code, revPBE relaxation (12 atoms, 300 k-points, 6 steps): 26 s on 4 vCPUs (AMD EPYC)"}, {"method": "RPBE", "program": "our DFT code", "values": {"formation energy": -0.144}, "vCPU_hours": 0.11, "longest_run": "Our DFT code, RPBE relaxation (12 atoms, 300 k-points, 6 steps): 27 s on 4 vCPUs (AMD EPYC)"}], "GGAs with dispersion forces": [{"method": "BEEF-vdW", "program": "VASP 6.6.1", "values": {"formation energy": -0.196}}, {"method": "optB86b-vdW", "program": "VASP 6.6.1", "values": {"formation energy": -0.232}}, {"method": "optB88-vdW", "program": "VASP 6.6.1", "values": {"formation energy": -0.259}}, {"method": "PBE+D3", "program": "our DFT code", "values": {"formation energy": -0.189}, "vCPU_hours": 0.11, "longest_run": "Our DFT code, PBE+D3 relaxation (12 atoms, 300 k-points, 5 steps): 29 s on 4 vCPUs (AMD EPYC)"}, {"method": "rev-vdW-DF2", "program": "VASP 6.6.1", "values": {"formation energy": -0.244}}, {"method": "revPBE+D3", "program": "our DFT code", "values": {"formation energy": -0.148}, "vCPU_hours": 0.14, "longest_run": "Our DFT code, revPBE+D3 relaxation (12 atoms, 300 k-points, 7 steps): 52 s on 4 vCPUs (AMD EPYC)"}, {"method": "rVV10", "program": "VASP 6.6.1", "values": {"formation energy": -0.235}}, {"method": "vdW-DF-cx", "program": "VASP 6.6.1", "values": {"formation energy": -0.223}}, {"method": "vdW-DF2", "program": "VASP 6.6.1", "values": {"formation energy": -0.291}}, {"method": "vdW-DF3-opt2", "program": "VASP 6.6.1", "values": {"formation energy": -0.249}}, {"method": "BEEF-vdW, with its ensemble's spread", "program": "VASP 6.6.1", "relaxed_again_from": "r²SCAN", "uncertainty_of_the_calculation": {"formation energy": 0.1}, "values": {"formation energy": -0.196}}], "meta-GGAs": [{"method": "LAK", "program": "VASP 6.6.1", "values": {"formation energy": -0.337}}, {"method": "MS2", "program": "VASP 6.6.1", "values": {"formation energy": -0.111}}, {"method": "OFR2", "program": "VASP 6.6.1", "notes": ["In our tests this functional took one or more elements, which it isn't run on, to energies that seem too low by over 0.1 eV per atom. A compound could do the same."], "values": {"formation energy": -0.241}}, {"method": "revTPSS", "program": "VASP 6.6.1", "notes": ["In our tests this functional took one or more elements, which it isn't run on, to energies that seem too low by over 0.1 eV per atom. A compound could do the same."], "values": {"formation energy": -0.053}}, {"method": "r²SCAN", "program": "our DFT code", "values": {"formation energy": -0.285, "cohesive energy": 3.71}, "vCPU_hours": 0.18, "longest_run": "Our DFT code, r²SCAN single point (12 atoms, 72 k-points, spin-polarised): 29 s on 4 vCPUs (AMD EPYC)"}, {"method": "r²SCAN", "program": "VASP 6.6.1", "values": {"formation energy": -0.291, "cohesive energy": 3.7}}, {"method": "r²SCAN", "program": "ABINIT 10.8.3", "values": {"formation energy": -0.286}}, {"method": "r²SCAN+D3", "program": "our DFT code", "values": {"formation energy": -0.269}, "vCPU_hours": 0.2, "longest_run": "Our DFT code, r²SCAN+D3 single point (12 atoms, 72 k-points, spin-polarised): 28 s on 4 vCPUs (AMD EPYC)"}, {"method": "r²SCAN+D4", "program": "our DFT code", "values": {"formation energy": -0.284}, "vCPU_hours": 0.23, "longest_run": "Our DFT code, r²SCAN+D4 single point (12 atoms, 300 k-points, spin-polarised, light settings): 53 s on 4 vCPUs (Intel Xeon)"}, {"method": "r²SCAN+rVV10", "program": "our DFT code", "values": {"formation energy": -0.283, "cohesive energy": 3.89}, "vCPU_hours": 0.28, "longest_run": "Our DFT code, r²SCAN+rVV10 single point (12 atoms, 72 k-points, spin-polarised): 25 s on 4 vCPUs (AMD EPYC)"}, {"method": "r²SCAN-L", "program": "VASP 6.6.1", "notes": ["In our tests this functional took one or more elements, which it isn't run on, to energies that seem too low by over 0.1 eV per atom. A compound could do the same."], "values": {"formation energy": -0.26}}, {"method": "SCAN", "program": "VASP 6.6.1", "values": {"formation energy": -0.274}}], "hybrid functionals": [{"method": "B3LYP", "program": "our DFT code", "values": {"formation energy": -0.28}, "vCPU_hours": 3.5, "longest_run": "Our DFT code, B3LYP relaxation (12 atoms, 98 k-points, 8 steps): 5.0 min on 16 vCPUs (AMD EPYC)"}, {"method": "HSE06", "program": "our DFT code", "values": {"formation energy": -0.257}, "vCPU_hours": 24, "longest_run": "Our DFT code, HSE06 relaxation (12 atoms, 98 k-points, spin-polarised, 6 steps): 14 min on 16 vCPUs (Intel Xeon)"}, {"method": "HSE06+D3", "program": "our DFT code", "values": {"formation energy": -0.217}, "vCPU_hours": 22, "longest_run": "Our DFT code, HSE06+D3 relaxation (12 atoms, 98 k-points, spin-polarised, 7 steps): 9.4 min on 16 vCPUs (AMD EPYC)"}, {"method": "HSEsol", "program": "our DFT code", "values": {"formation energy": -0.282}, "vCPU_hours": 24, "longest_run": "Our DFT code, HSEsol single point (12 atoms, 300 k-points, spin-polarised): 8.9 min on 32 vCPUs (Intel Xeon)"}, {"method": "PBE0", "program": "our DFT code", "values": {"formation energy": -0.25}, "vCPU_hours": 3.5, "longest_run": "Our DFT code, PBE0 single point (12 atoms, 98 k-points, spin-polarised): 4.4 min on 16 vCPUs (Intel Xeon)"}, {"method": "r²SCAN0", "program": "our DFT code", "values": {"formation energy": -0.312}, "vCPU_hours": 2.8, "longest_run": "Our DFT code, r²SCAN0 relaxation (12 atoms, 98 k-points, 5 steps): 3.4 min on 16 vCPUs (AMD EPYC)"}, {"method": "r²SCANh", "program": "our DFT code", "values": {"formation energy": -0.298}, "vCPU_hours": 2.8, "longest_run": "Our DFT code, r²SCANh relaxation (12 atoms, 98 k-points, 4 steps): 2.5 min on 16 vCPUs (AMD EPYC)"}], "the RPA": [{"method": "RPA", "program": "VASP 6.6.1", "structure_from": "r²SCAN", "uncertainty_of_the_calculation": {"formation energy": 0.03, "cohesive energy": 0.07}, "notes": ["The RPA's orbitals, r²SCAN's and not PBEsol's, were chosen here partly because they matched measured energies and volumes slightly better, in tests that may have included this crystal."], "values": {"formation energy": -0.26, "cohesive energy": 3.25}}]}, "without_a_value": [{"methods": ["AM05 in VASP"], "why": "It ran, and gave no value of this that we count. Its report says: Elemental S couldn't be calculated in AM05, so there is no formation energy."}, {"methods": ["AFQMC on cohesion, on r²SCAN in our DFT code"], "why": "Our set-up doesn't run it: As it's set up here, AFQMC walks closed shells at one k-point, so it takes only an insulator without moments, and this crystal isn't one."}, {"methods": ["diffusion Monte Carlo on cohesion, on r²SCAN in our DFT code"], "why": "Our set-up doesn't run it: As it's set up here, diffusion Monte Carlo takes only an insulator without moments, and this crystal isn't one."}]}